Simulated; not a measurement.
{"formula": "Zr2Ir2Ga", "space_group": "C2/c", "property": "optical response and colour of a metal", "method": {"name": "r²SCAN", "program": "dft", "known_error": "In our tests on 21 metals, its reflectance near 633 nm missed the measured one by 4 percentage points in the median, but by 19 to 28 in copper, TiN and AuAl₂, and in an earlier test by 38 in VN."}, "notes": ["The spectrum is that of independent particles, without local fields or spin–orbit coupling. The free electrons' damping isn't calculated, but taken as 0.1 eV. The transitions between bands are smeared by 0.1 eV, and their lifetimes, which would smooth peaks and dips, are left out.", "A reflectance is a flat surface's at normal incidence, and the colour is that of its mirror reflection in daylight. They and ε are means over polarisations. The film is free-standing and has that mean ε, and the sunlight is AM1.5G. The sphere is far smaller than the wavelength, and a value for a range is a mean over photon energy.", "The lowest plasmon is taken as the first energy at which ε₁ rises through zero with an ε₂ under 2, or under 5 if that zero is sharp. The strongest peak of energy loss can lie far higher. Over 8 eV ε₁ often grazes zero, so the plasmon can be many eV wide, and another zero could have counted. Its energy hasn't been tested against measurement."], "structure": {"cell": {"a": 9.549, "b": 5.549, "c": 6.982, "beta": 106.79}, "sites": [["Zr", "8f", 0.1571, 0.1299, 0.1549], ["Ir", "8f", 0.1307, 0.3857, 0.4901], ["Ga", "4e", 0, 0.7148, 0.25]], "relaxed_in": "r²SCAN", "starting_structure": "a calculated one from the Alexandria database"}, "values": {"unscreened_plasma_energy_of_free_electrons_eV": 3.26, "least_unscreened_plasma_energy_over_polarisations_eV": 2.45, "polarisation_of_plasmon_and_onset": "in the direction in which the crystal conducts best", "lowest_plasmon_eV": 15.5, "interband_onset_eV": null, "reflectance_percent": {"450 nm": 50, "550 nm": 50, "633 nm": 53, "650 nm": 54}, "permittivity_at_633_nm": {"ε1": 3.0, "ε2": 22}, "interband_ε2": {"0.5 eV": 65, "0.75 eV": 49, "1 eV": 41, "1.25 eV": 29, "1.5 eV": 24, "2 eV": 22, "3 eV": 18, "5 eV": 10}, "colour_CIELAB": {"L*": 77, "a*": 3, "b*": 1, "C*": 3}, "sunlight_absorbed_by_an_opaque_piece_percent": 43, "daylight_through_a_10_nm_film_percent": 23, "width_of_hyperbolic_range_eV": 0.0, "absorption_of_a_small_sphere_in_water_um2_per_um3": {"400 to 700 nm": 12, "700 to 1350 nm": 4.9}, "mean_interband_ε2_from_800_to_2500_nm": 39}, "ground_state": {"method": "r²SCAN", "program": "dft", "energy_above_hull_meV_per_atom": 89, "magnetic_order": "none"}, "notes_on_the_results": {"notes": ["The free electrons' plasma energy is 3.26 eV (4.1 at 8° from c, 3.0 along b and 2.5 nearly perpendicular to the bc plane). The plasmon is given for light polarised in the direction in which the crystal conducts best. That polarisation's ε₁ first rises through zero at 1.69 eV, but with an ε₂ of 24 that is too damped to count as a plasmon. The lowest zero that is sharp, or has little loss, is the plasmon at 15.50 eV.", "For light polarised in the direction in which the crystal conducts best, the ε₂ of the transitions between bands is already over 1 at 0.3 eV, the lowest energy that is looked at, so no onset is given. A clear window, in which it stays under 1 just above the plasmon, is looked for only where the plasmon lies under 5 eV.", "At 633 nm, depending on the polarisation, the reflectance runs from 52 to 55%, a contrast of 2 points by the unrounded values.", "The absorption of a small sphere of it in water has no strong, clear peak between 0.5 and 5 eV, but rises to 50 μm² per μm³ by 5 eV. The sphere's plasmon needs ε₁ near −3.5 and a small ε₂.", "From 0.51 eV to 1.80 eV, ε₁ is negative for one polarisation and positive for another, and that is the widest of several such stretches. But to count as hyperbolic it has to be larger in size than ε₂ in both, and no such range is 0.05 eV wide. Within that stretch it comes nearest at 0.72 eV, where ε is −25 + 59i at 10° from c and 16 + 44i at 27° from a."]}, "run_times": {"this_property": ["r²SCAN single point with independent-particle optics (10 atoms, 384 k-points, 165 bands, k·p interpolation between the k-points): 91 s on 16 vCPUs (Intel Xeon)."]}}